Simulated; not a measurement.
{"formula": "CaYAgTe2Se", "space_group": "Cmcm", "property": "lattice thermal conductivity", "of": {"temperature_K": 300}, "method": {"name": "the phonons' Boltzmann equation with three-phonon, four-phonon and isotope scattering, and wave-like tunnelling between branches, on forces from r²SCAN+rVV10", "program": "The DFT code, phono3py 4.13 and FourPhonon 1.3, with our own scripts for the force constants", "known_error": "In our test of r²SCAN near 300 K on 44 crystals that are bonded in three dimensions, it lay typically 13% above single crystals' measured values and 50% above polycrystals', and one in ten was off by a factor of 2."}, "notes": ["Te and Se are ordered here on sites with like surroundings, over which a real sample may mix them at random. The conductivity is the ordered model's. Scattering by disorder is left out, so the disordered alloy's may be several times lower, above all where it mixes unlike masses.", "The conductivity is a mean over directions, for the perfect lattice as it is at 0 K, whether or not that survives to this temperature.", "The force constants were fitted to the forces in 118 randomly displaced supercells, with Born charges found by perturbation theory with r²SCAN.", "The strongest bonds set the cubic forces' share, which says little of a loosely held atom.", "The carriers' medians are weighted by the heat that each mode carries, and that of the free path needn't be the product of the other two. These medians follow whichever modes still carry the heat, so more scattering can raise them.", "Branches are counted from the lowest at each wavevector.", "The phonons' mesh has 750 wavevectors, and a listed mode's share of the heat is that of all its equivalent wavevectors together. The modes nearest Γ also stand for the longer waves that the mesh misses, so their shares, and those of the lowest frequencies, depend on the mesh.", "Tunnelling between branches is in the conductivity, and is left out of the shares of the heat and of the medians.", "Wavevectors q are in the reciprocal axes of the conventional cell. After ≡ comes the shortest equivalent one.", "The values leave out spin–orbit coupling.", "The remaining notes are on the crystal's structure and ground state.", "r²SCAN+rVV10 puts Cu's and Ag's filled d levels too high, so such a compound's gap is typically 0.6 to 1.1 eV too narrow, and can close.", "With spin–orbit coupling a gap in r²SCAN+rVV10 is usually too narrow, so it needn't be nearer the real one than the gap without."], "structure": {"cell": {"a": 4.286, "b": 14.223, "c": 10.714}, "sites": [["Ag", "4c", 0, 0.4799, 0.25], ["Ca", "4c", 0, 0.7391, 0.25], ["Y", "4a", 0, 0, 0], ["Te", "8f", 0, 0.3504, 0.0591], ["Se", "4c", 0, 0.0901, 0.25]], "relaxed_in": "r²SCAN+rVV10", "starting_structure": "a calculated one from the Open Quantum Materials Database"}, "values": {"conductivity_W_per_m_K": 1.1, "conductivity_by_axis_W_per_m_K": {"a": 1.4, "b": 0.91, "c": 0.93}, "isotopically_pure_conductivity_W_per_m_K": 1.1, "conductivity_in_100_nm_grains_W_per_m_K": 0.86, "conductivity_by_axis_within_one_100_nm_grain_W_per_m_K": {"a": 1.1, "b": 0.62, "c": 0.82}, "frequency_below_which_heat_is_carried_in_100_nm_grains_cm-1": {"50%": 41, "90%": 130}, "percent_of_heat_by_the_lowest_three_branches_in_100_nm_grains": 57, "lattice_thermal_diffusivity_mm2_per_s": 0.74, "isochoric_heat_capacity_MJ_per_m3_K": 1.48, "heat_carriers": {"median_free_path_nm": 14, "median_speed_km_per_s": 1.7, "median_lifetime_ps": 7.2, "percent_of_heat_capacity_that_carries_half_the_heat": 0.86}, "frequency_below_which_heat_is_carried_cm-1": {"50%": 33, "90%": 106}, "percent_of_heat_by_frequency_cm-1": {"0 to 20": 29, "20 to 40": 31, "40 to 60": 16, "60 to 80": 7, "80 to 100": 7, "100 to 120": 2, "120 to 140": 2, "140 to 160": 3, "over 160": 4}, "percent_of_heat_by_branch": {"1": 18, "2": 27, "3": 22, "4": 3, "5": 4, "6": 1, "7 to 36": 25}, "modes_that_carry_the_most_heat": [{"branch": 2, "at": "q = (1/15, 1/5, 0)", "equivalent_wavevectors": 4, "frequency_cm-1": 15, "speed_km_per_s": 2.0, "lifetime_ps": 180, "percent_of_heat": 7.7}, {"branch": 3, "at": "q = (0, 1/5, 0)", "equivalent_wavevectors": 2, "frequency_cm-1": 18, "speed_km_per_s": 3.7, "lifetime_ps": 57, "percent_of_heat": 4.3}, {"branch": 3, "at": "q = (1/15, 0, 0)", "equivalent_wavevectors": 2, "frequency_cm-1": 20, "speed_km_per_s": 3.7, "lifetime_ps": 37, "percent_of_heat": 3.2}, {"branch": 1, "at": "q = (1/15, 1/5, 1/5)", "equivalent_wavevectors": 8, "frequency_cm-1": 18, "speed_km_per_s": 1.9, "lifetime_ps": 25, "percent_of_heat": 1.9}, {"branch": 3, "at": "q = (1/15, 1/5, 0)", "equivalent_wavevectors": 4, "frequency_cm-1": 27, "speed_km_per_s": 3.6, "lifetime_ps": 12, "percent_of_heat": 1.7}, {"branch": 3, "at": "q = (1/15, 0, 1/5)", "equivalent_wavevectors": 4, "frequency_cm-1": 29, "speed_km_per_s": 3.4, "lifetime_ps": 12, "percent_of_heat": 1.6}, {"branch": 3, "at": "q = (1/15, 1/5, 1/5)", "equivalent_wavevectors": 8, "frequency_cm-1": 33, "speed_km_per_s": 3.2, "lifetime_ps": 7.2, "percent_of_heat": 1.6}, {"branch": 1, "at": "q = (1/15, 0, 0)", "equivalent_wavevectors": 2, "frequency_cm-1": 10, "speed_km_per_s": 1.9, "lifetime_ps": 56, "percent_of_heat": 1.3}], "heat_capacity_weighted_anharmonic_linewidth_percent_of_frequency": 3.5, "cubic_forces_at_classical_thermal_displacements_percent_of_harmonic": 22, "four_phonon_percent_of_heat_carrying_phonons_scattering": 11, "tunnelling_percent_of_conductivity": 14}, "ground_state": {"method": "r²SCAN+rVV10", "program": "dft", "energy_above_hull_meV_per_atom": 60, "magnetic_order": "none"}, "notes_on_the_results": {"notes": ["The conductivity would be 11% higher without four-phonon scattering, and unchanged in the relaxation-time approximation.", "Our own correction for the longest sound waves, which phono3py's mesh samples poorly, gives 11% of the conductivity.", "The grains' walls are taken to scatter every phonon. The conductivity in grains includes 0.15 W/(m K) of tunnelling, which was calculated again with the walls' scattering added to the modes' widths. The values by axis within one grain include tunnelling.", "Tunnelling isn't calculated again for the mean values without four-phonon scattering and with one isotope of each element, but is held at 0.15 W/(m K).", "By the fitted force constants, the lowest optical mode at Γ is 45 cm⁻¹, with 59% of its kinetic energy on Te, 21% on Y and 11% on Ag; and the lowest mode of the waves that double the cell, at the zone-boundary point q = (1, 0, 0) ≡ (0, 1, 0), is 26 cm⁻¹, moving the atoms mostly along c, with 50% of its kinetic energy on Te, 21% on Y, 12% on Se and 12% on Ag. Under 40 cm⁻¹ the fit can be off by tens of cm⁻¹, and can hide a weak instability. A mode can be low because its atoms are heavy, so these shares needn't show which atom is held most loosely.", "A separate calculation of its harmonic spectrum, by frozen waves, found no imaginary mode at its own wavevectors."]}, "run_times": {"this_property": ["Drawing of randomly displaced supercells: 2 s on 4 vCPUs (AMD EPYC).", "r²SCAN+rVV10 single point, 122 runs: from 10 s (36 atoms, 8 k-points) to 56 s (60 atoms, 18 k-points) on 16 vCPUs (AMD EPYC), summing to 40 min.", "r²SCAN DFPT permittivity and Born charges with their ground state (12 atoms, 80 k-points, 605-point k-mesh for the density and further k-points of its own for the field's response): 96 s on 16 vCPUs (AMD EPYC).", "phono3py and FourPhonon, phonon Boltzmann transport with three-phonon scattering and randomly sampled four-phonon processes, after a fit of force constants to given forces (12 atoms, 750 three-phonon q-points): 3.6 min on 16 vCPUs (Intel Xeon).", "Together these used 12 vCPU-hours."]}}